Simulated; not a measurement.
{"material": "amorphous SiO₂/largely crystalline HfO₂ with an oxide layer of 50% Be and 50% Mg, at 10.9×10¹⁴ cations/cm²", "family": "thinner and thicker dipole layers between amorphous silica and largely crystalline hafnia", "design": {"dopant": "Be", "codopant": "Mg", "share": 50, "cations": 12}, "added_cations_1e14_per_cm2": {"Be": 5.44, "Mg": 5.44}, "method": "Learned potentials made this structure. NEP89 quenched the two films, and PET-MAD relaxed them, and then, with every mass set to 25 u, melted the middle of the stack at 5000 K, held it at 3200 K for 4.5 ps, cooled it to 1400 K in 9 ps and then to 100 K, and relaxed it. r²SCAN at 500 eV (PAW, Γ point, dipole correction) then relaxed it for up to 12 steps, towards 0.12 eV/Å. Atoms tagged 0 stayed where the potentials put them, and those tagged 2 moved as one body. The undoped stacks' and crystalline oxides' values were calculated beforehand in the DFT code, with the same PAW files. A threshold shift is the vacuum step of a blank, which is the same stack with a layer of HfO₂, less this stack's. The blank's layer has as many cations as this one. What HSE06 adds to the blank is taken from a blank with eight. No cell was tested for whether bonds still join the silica to the hafnia.", "check_against_measurements": "At this dose the method failed its check. With La, Al and Y, mean shifts from the blank were 0.37 V off, where predicting no shift gives 0.29, though the three came out in the measured order. From the stack with no layer, which wasn't the check's zero, they were 0.20 V off. The measured values were interpolated or scaled from other doses, and the other elements and quantities are unchecked at this one. No measured shift was compared for Be. Measured with Mg alone, in other stacks: −0.2 V (Ritzenthaler et al., ICICDT 2015) and −0.5 V (Sato et al., VLSI Symposium 2008), both at unknown doses.", "limits": "There is no silicon channel, gate metal or fixed charge, and the layer was put at the interface by hand. The potentials have no explicit long-range electrostatics. PET-MAD's energies favour large dipoles more than r²SCAN's do, so it probably exaggerates differences between layers. The slab's free faces can set its gap. The melt's height is fixed by an assumed volume for each oxide, which the added thickness mostly repeats.", "note": "This is one small glass. Its step scatters from glass to glass by 0.6 to 1.2 V, depending on the layer, so only the mean of many is a prediction. A state's shares are as the DFT code divides it among the atoms, and another division would give other shares.", "zero_of_the_shifts": "The blank only adds HfO₂ to HfO₂, which should shift nothing, yet its vacuum step lies 0.41 ± 0.05 V from that of the stack with no layer, for an unknown cause. So the zero of these shifts is unsure by about that much, and those from the blank were mostly more negative than the measured ones. This layer's mean shift is negative from the blank and positive from the stack with no layer, so the calculation doesn't show which way it moves a threshold.", "threshold_shift_of_all_cells_V": {"mean": -0.399, "standard_error": 0.084, "cells": 128, "mean_from_the_stack_with_no_layer": 0.011}, "r2SCAN": {"vacuum_step_hafnia_less_silica_eV": -1.294, "slab_gap_eV": 4.039, "highest_filled_state_shares": {"O": 0.94, "Si": 0.03, "Hf": 0.01, "Mg": 0.01, "Be": 0.0}, "lowest_empty_state_shares": {"O": 0.4, "Si": 0.0, "Hf": 0.6, "Mg": 0.0, "Be": 0.0}, "threshold_shift_V": -0.629, "largest_force_left_eV_per_angstrom": 0.106, "dopants": {"Be": {"effective_coordination_number": 3.23, "oxygen_bond_angstrom": 1.577, "share_of_its_oxygens_on_Si": 0.38, "share_of_its_oxygens_on_Hf": 0.44}, "Mg": {"effective_coordination_number": 3.83, "oxygen_bond_angstrom": 1.997, "share_of_its_oxygens_on_Si": 0.53, "share_of_its_oxygens_on_Hf": 0.32}}, "Si_O_Si_bridges": 42, "oxygens_on_one_Si": 12, "O_O_bonds": 0}, "structure_from_the_learned_potentials": {"cell_angstrom": [10.5, 10.5, 29.0], "elements": "O O O O O O Si O Si Si Si O O O O O Si Si Si O O O O O O Si Si Si O O O Si O O O O Si O O O O Si O O O O Si Si O O Si Si O O Si O O O O O Si Si Si Si O O O Si O O O Si O O Hf O O Hf Hf Hf O O O Hf O O O O Hf O O O Hf O O Hf O O O O Hf O Hf O O Hf O O O O O O Hf Hf Hf O Hf Hf O O O Hf Hf O Hf O O O Hf O Hf O O O O O O O O Hf Hf O O Hf O Mg O Be Mg O O O Be Mg Mg Be Mg Be O O O Be Mg Be O O O O", "tags": "010001100100101110101101100111011110100001101111011100001100000110101010222211121121122122122121222111221222211122111111122211121211212121222211111111111111111111111111", "positions_angstrom": [[2.609, 7.785, 8.504], [6.188, 5.086, 12.59], [5.663, 5.964, 8.721], [4.306, 8.141, 6.555], [8.296, 1.01, 6.392], [7.22, 7.51, 12.556], [9.571, 1.023, 12.593], [8.242, 5.737, 7.716], [5.286, 4.387, 8.654], [9.995, 4.05, 12.019], [10.488, 8.053, 6.669], [6.395, 3.799, 7.645], [3.764, 1.126, 15.751], [2.153, 3.563, 5.935], [5.369, 3.921, 10.204], [1.12, 9.785, 9.738], [2.508, 4.503, 11.781], [8.825, 5.439, 6.229], [1.334, 8.247, 9.352], [3.838, 4.085, 7.992], [5.028, 0.866, 10.695], [3.151, 5.939, 12.138], [0.274, 1.742, 6.225], [6.23, 2.485, 12.281], [4.026, 9.202, 15.206], [6.728, 1.001, 6.722], [0.624, 3.317, 6.47], [3.072, 8.01, 14.61], [7.446, 6.994, 10.089], [9.616, 0.636, 10.992], [6.477, 1.127, 8.35], [5.821, 0.105, 9.565], [1.072, 4.318, 12.557], [6.732, 9.471, 10.472], [8.039, 5.794, 14.577], [6.797, 8.0, 7.74], [0.925, 3.432, 9.571], [1.538, 8.068, 6.152], [9.853, 0.628, 8.42], [2.889, 5.972, 6.48], [6.051, 10.086, 6.298], [3.302, 7.482, 11.647], [1.183, 1.864, 9.835], [4.785, 4.361, 5.576], [3.854, 3.696, 12.375], [2.217, 4.219, 10.216], [4.269, 2.696, 15.852], [0.176, 0.588, 9.794], [9.567, 6.902, 5.931], [10.132, 3.934, 10.405], [6.505, 7.955, 11.045], [7.613, 5.878, 13.031], [9.976, 4.324, 5.9], [4.895, 9.647, 8.62], [7.15, 6.618, 8.533], [6.222, 2.207, 5.738], [3.17, 8.326, 13.001], [1.916, 7.648, 10.775], [7.487, 4.775, 5.466], [0.604, 3.731, 8.024], [3.409, 4.463, 6.458], [5.507, 8.925, 7.302], [6.265, 3.812, 6.024], [5.465, 3.791, 11.813], [4.863, 7.669, 11.102], [0.049, 7.833, 8.321], [9.469, 2.686, 12.677], [2.859, 7.511, 6.92], [8.917, 5.255, 12.248], [9.984, 9.557, 6.32], [8.179, 0.506, 13.261], [9.77, 0.587, 6.813], [8.848, 3.657, 21.52], [1.855, 8.908, 21.526], [7.098, 10.322, 22.005], [3.598, 1.262, 23.534], [0.104, 4.812, 19.811], [3.537, 0.892, 18.126], [1.842, 3.472, 19.422], [5.35, 2.409, 23.108], [3.639, 7.561, 19.633], [5.378, 7.513, 17.764], [3.604, 8.953, 23.485], [0.188, 0.911, 18.165], [4.767, 2.535, 17.436], [1.852, 6.186, 21.717], [7.101, 6.512, 23.529], [0.017, 7.552, 19.433], [7.1, 5.072, 22.004], [1.851, 3.658, 21.522], [7.688, 1.73, 15.861], [5.353, 3.655, 21.521], [3.6, 10.321, 22.008], [7.06, 7.503, 19.79], [8.85, 8.906, 21.523], [7.071, 6.18, 18.322], [0.102, 6.512, 23.531], [5.349, 0.934, 21.719], [7.101, 1.263, 23.53], [1.876, 10.119, 17.911], [0.174, 6.08, 18.017], [1.837, 4.841, 17.877], [8.849, 2.409, 23.105], [3.602, 3.704, 23.479], [5.351, 10.296, 17.846], [1.852, 7.657, 23.109], [1.851, 0.936, 21.718], [0.1, 1.264, 23.532], [3.602, 6.51, 23.53], [5.271, 0.516, 13.564], [9.042, 2.176, 17.819], [3.564, 4.857, 19.811], [0.1, 10.323, 22.008], [3.601, 5.072, 22.003], [8.803, 8.754, 19.423], [1.864, 2.177, 17.79], [5.314, 3.485, 19.31], [3.58, 6.172, 18.192], [7.074, 4.757, 19.88], [0.086, 10.041, 19.842], [5.369, 5.031, 17.943], [5.351, 7.658, 23.105], [1.85, 2.409, 23.107], [0.1, 8.954, 23.483], [5.386, 8.839, 19.438], [3.631, 10.076, 19.815], [8.782, 5.025, 18.009], [8.85, 0.933, 21.717], [1.832, 8.685, 19.366], [5.349, 8.906, 21.52], [7.312, 0.852, 17.561], [7.13, 10.042, 19.802], [5.351, 6.184, 21.715], [0.137, 2.305, 19.68], [7.098, 8.955, 23.48], [3.625, 2.27, 19.646], [7.1, 3.706, 23.481], [3.69, 6.599, 15.104], [0.098, 3.705, 23.478], [0.1, 5.073, 22.004], [8.851, 7.658, 23.108], [8.851, 6.185, 21.717], [1.912, 7.335, 17.807], [8.844, 3.489, 19.371], [0.09, 1.262, 16.099], [0.511, 10.175, 14.984], [9.566, 8.767, 15.335], [9.328, 5.177, 15.385], [1.178, 3.083, 15.992], [0.365, 0.436, 13.281], [8.472, 7.615, 17.656], [7.202, 9.458, 16.006], [8.558, 8.845, 16.584], [7.987, 9.341, 14.185], [4.164, 4.851, 14.347], [5.412, 1.105, 12.147], [6.765, 1.862, 14.111], [4.304, 0.145, 14.647], [8.964, 10.086, 17.791], [1.525, 8.342, 15.028], [2.999, 3.664, 15.52], [9.22, 2.33, 16.097], [5.464, 8.85, 16.38], [0.17, 7.659, 15.4], [9.811, 3.728, 15.636], [6.937, 2.297, 19.07], [5.407, 3.283, 14.888], [10.366, 6.265, 15.985]]}, "structure_after_r2SCAN": {"cell_angstrom": [10.5, 10.5, 29.0], "elements": "O O O O O O Si O Si Si Si O O O O O Si Si Si O O O O O O Si Si Si O O O Si O O O O Si O O O O Si O O O O Si Si O O Si Si O O Si O O O O O Si Si Si Si O O O Si O O O Si O O Hf O O Hf Hf Hf O O O Hf O O O O Hf O O O Hf O O Hf O O O O Hf O Hf O O Hf O O O O O O Hf Hf Hf O Hf Hf O O O Hf Hf O Hf O O O Hf O Hf O O O O O O O O Hf Hf O O Hf O Mg O Be Mg O O O Be Mg Mg Be Mg Be O O O Be Mg Be O O O O", "tags": "010001100100101110101101100111011110100001101111011100001100000110101010222211121121122122122121222111221222211122111111122211121211212121222211111111111111111111111111", "positions_angstrom": [[2.609, 7.785, 8.504], [6.067, 5.21, 12.456], [5.663, 5.964, 8.721], [4.306, 8.141, 6.555], [8.296, 1.01, 6.392], [7.094, 7.633, 12.51], [9.458, 1.172, 12.488], [8.242, 5.737, 7.716], [5.286, 4.387, 8.654], [9.87, 4.192, 11.962], [10.488, 8.053, 6.669], [6.395, 3.799, 7.645], [3.456, 1.52, 15.47], [2.153, 3.563, 5.935], [5.336, 3.923, 10.175], [1.104, 9.796, 9.769], [2.409, 4.535, 11.773], [8.825, 5.439, 6.229], [1.326, 8.259, 9.346], [3.838, 4.085, 7.992], [4.918, 0.917, 10.612], [3.088, 5.959, 12.268], [0.274, 1.742, 6.225], [6.156, 2.552, 12.183], [3.64, 9.574, 15.109], [6.728, 1.001, 6.722], [0.624, 3.317, 6.47], [2.836, 8.281, 14.55], [7.415, 7.042, 10.084], [9.508, 0.642, 10.93], [6.477, 1.127, 8.35], [5.778, 0.146, 9.544], [0.951, 4.392, 12.524], [6.661, 9.526, 10.478], [7.737, 5.976, 14.536], [6.797, 8.0, 7.74], [0.848, 3.504, 9.585], [1.538, 8.068, 6.152], [9.853, 0.628, 8.42], [2.889, 5.972, 6.48], [6.051, 10.086, 6.298], [3.262, 7.477, 11.632], [1.084, 1.938, 9.914], [4.785, 4.361, 5.576], [3.744, 3.681, 12.23], [2.122, 4.341, 10.199], [4.023, 3.066, 15.547], [0.146, 0.608, 9.807], [9.567, 6.902, 5.931], [10.046, 4.103, 10.348], [6.421, 8.001, 10.984], [7.456, 5.995, 12.972], [9.976, 4.324, 5.9], [4.895, 9.647, 8.62], [7.15, 6.618, 8.533], [6.222, 2.207, 5.738], [3.211, 8.362, 12.96], [1.876, 7.602, 10.768], [7.487, 4.775, 5.466], [0.604, 3.731, 8.024], [3.409, 4.463, 6.458], [5.507, 8.925, 7.302], [6.265, 3.812, 6.024], [5.361, 3.854, 11.778], [4.79, 7.649, 11.024], [0.049, 7.833, 8.321], [9.272, 2.821, 12.511], [2.859, 7.511, 6.92], [8.82, 5.41, 12.257], [9.984, 9.557, 6.32], [8.086, 0.633, 13.16], [9.77, 0.587, 6.813], [8.595, 4.128, 21.167], [1.602, 9.379, 21.174], [6.845, 10.792, 21.652], [3.345, 1.733, 23.181], [-0.163, 5.278, 19.464], [3.274, 1.321, 17.816], [1.613, 3.935, 19.07], [5.097, 2.88, 22.755], [3.39, 8.016, 19.192], [5.184, 7.943, 17.433], [3.35, 9.424, 23.132], [-0.053, 1.339, 17.899], [4.511, 2.943, 17.129], [1.598, 6.657, 21.364], [6.848, 6.983, 23.176], [-0.208, 7.993, 19.17], [6.846, 5.542, 21.651], [1.597, 4.129, 21.17], [7.441, 2.04, 15.686], [5.1, 4.126, 21.168], [3.346, 10.792, 21.655], [6.819, 7.958, 19.431], [8.596, 9.377, 21.17], [6.825, 6.602, 17.956], [-0.152, 6.983, 23.178], [5.095, 1.405, 21.366], [6.847, 1.734, 23.177], [1.626, 10.54, 17.573], [-0.096, 6.525, 17.724], [1.59, 5.298, 17.538], [8.596, 2.88, 22.752], [3.348, 4.175, 23.126], [5.103, 10.718, 17.515], [1.599, 8.128, 22.756], [1.597, 1.407, 21.366], [-0.154, 1.735, 23.179], [3.349, 6.981, 23.177], [5.071, 0.664, 13.459], [8.784, 2.539, 17.593], [3.333, 5.322, 19.43], [-0.153, 10.794, 21.655], [3.347, 5.542, 21.65], [8.576, 9.153, 19.097], [1.61, 2.604, 17.466], [5.032, 3.965, 18.961], [3.313, 6.624, 17.701], [6.814, 5.235, 19.524], [-0.162, 10.491, 19.52], [5.12, 5.457, 17.541], [5.098, 8.129, 22.752], [1.597, 2.88, 22.754], [-0.154, 9.425, 23.13], [5.13, 9.249, 19.092], [3.38, 10.523, 19.483], [8.52, 5.392, 17.625], [8.597, 1.404, 21.364], [1.588, 9.114, 19.025], [5.095, 9.377, 21.167], [7.054, 1.246, 17.43], [6.898, 10.511, 19.428], [5.098, 6.654, 21.362], [-0.085, 2.778, 19.377], [6.844, 9.426, 23.127], [3.366, 2.721, 19.325], [6.847, 4.176, 23.128], [3.456, 6.943, 15.279], [-0.156, 4.176, 23.125], [-0.153, 5.544, 21.652], [8.598, 8.129, 22.755], [8.598, 6.656, 21.364], [1.597, 7.791, 17.451], [8.593, 3.93, 19.044], [-0.186, 1.579, 15.844], [0.29, 10.444, 14.836], [9.36, 9.04, 15.064], [9.06, 5.425, 15.274], [0.938, 3.367, 15.61], [0.332, 0.747, 13.149], [8.347, 7.957, 17.365], [6.992, 9.683, 15.666], [8.347, 9.208, 16.293], [7.76, 9.404, 13.891], [3.979, 5.286, 14.218], [5.276, 1.22, 12.044], [6.61, 1.966, 13.979], [3.975, 0.461, 14.455], [8.721, 10.452, 17.473], [1.262, 8.562, 14.704], [2.766, 4.048, 15.209], [8.967, 2.62, 15.854], [5.243, 9.275, 16.072], [-0.091, 7.911, 15.088], [9.573, 3.988, 15.367], [6.676, 2.763, 18.809], [5.191, 3.604, 14.605], [10.139, 6.535, 15.68]]}, "run_times": ["melt and quench of 2 cells with the learned potential PET-MAD, 64 runs (168 atoms): 2,767 to 6,503 s each on 4 vCPUs (AMD EPYC, Intel Xeon).", "r²SCAN relaxation, 128 runs (168 atoms): 121 to 727 s each on 16 vCPUs (AMD EPYC, Intel Xeon).", "HSE06 single point, 4 runs (168 atoms): 395 to 955 s each on 16 vCPUs (AMD EPYC, Intel Xeon)."]}